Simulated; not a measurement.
{"formula": "Mg6RhAu3", "space_group": "P2_1/m", "property": "electric field gradients and quadrupole couplings", "method": {"name": "r²SCAN", "program": "dft", "known_error": "These runs use's own PAW data, which differ from the ground state's."}, "notes": ["The gradients are for atoms at rest. Vzz is the tensor's principal value of largest size. A coupling is the size of eQVzz/h, for the isotope's tabulated quadrupole moment Q (Stone, IAEA, INDC(NDS)-0833, 2021). A site's number counts its element's sites in the structure's order.", "Spin–orbit coupling is left out, which can move the gradients at and beside Au. In our tests it moved some heavy elements' by next to nothing, and Bi's in Bi₂Se₃ by over half."], "caution": "Some of these results are doubtful; see the notes after them.", "values": {"sites": {"Mg1": {"Vzz_1e21_V_per_m2": 0.65, "asymmetry": 0.3, "isotope": "25Mg", "quadrupole_coupling_size_MHz": 3.14, "highest_NQR_line_MHz": 0.925}, "Mg2": {"Vzz_1e21_V_per_m2": -0.34, "asymmetry": 0.91, "isotope": "25Mg", "quadrupole_coupling_size_MHz": 1.64, "highest_NQR_line_MHz": 0.441}, "Mg3": {"Vzz_1e21_V_per_m2": 0.55, "asymmetry": 0.29, "isotope": "25Mg", "quadrupole_coupling_size_MHz": 2.66, "highest_NQR_line_MHz": 0.787}, "Mg4": {"Vzz_1e21_V_per_m2": -0.98, "asymmetry": 0.71, "isotope": "25Mg", "quadrupole_coupling_size_MHz": 4.7, "highest_NQR_line_MHz": 1.3}, "Mg5": {"Vzz_1e21_V_per_m2": 0.93, "asymmetry": 0.75, "isotope": "25Mg", "quadrupole_coupling_size_MHz": 4.48, "highest_NQR_line_MHz": 1.23}, "Mg6": {"Vzz_1e21_V_per_m2": -0.85, "asymmetry": 0.31, "isotope": "25Mg", "quadrupole_coupling_size_MHz": 4.1, "highest_NQR_line_MHz": 1.21}, "Rh": {"Vzz_1e21_V_per_m2": -1.07, "asymmetry": 0.95}, "Au1": {"Vzz_1e21_V_per_m2": -11.9, "asymmetry": 0.32, "Vzz_axis": "at 55° to its shortest bond (to Mg)", "isotope": "197Au", "quadrupole_coupling_size_MHz": 157, "highest_NQR_line_MHz": 79.8}, "Au2": {"Vzz_1e21_V_per_m2": 10.3, "asymmetry": 0.19, "Vzz_axis": "along c", "isotope": "197Au", "quadrupole_coupling_size_MHz": 136, "highest_NQR_line_MHz": 68.5}, "Au3": {"Vzz_1e21_V_per_m2": -6.95, "asymmetry": 0.09, "Vzz_axis": "at 60° to its shortest bond (to Mg)", "isotope": "197Au", "quadrupole_coupling_size_MHz": 91.9, "highest_NQR_line_MHz": 46.0}}}, "structure": {"cell": {"a": 7.876, "b": 4.648, "c": 10.055, "beta": 108.31}, "sites": [["Mg", "2e", 0.0297, 0.25, 0.4104], ["Mg", "2e", 0.2666, 0.25, 0.0005], ["Mg", "2e", 0.3518, 0.25, 0.3065], ["Mg", "2e", 0.4207, 0.25, 0.614], ["Mg", "2e", 0.6462, 0.25, 0.1803], ["Mg", "2e", 0.8514, 0.25, 0.8265], ["Rh", "2e", 0.5467, 0.25, 0.8924], ["Au", "2e", 0.141, 0.25, 0.7143], ["Au", "2e", 0.7353, 0.25, 0.5302], ["Au", "2e", 0.9596, 0.25, 0.1143]], "relaxed_in": "r²SCAN", "starting_structure": "a calculated one from the Alexandria database"}, "ground_state": {"method": "r²SCAN", "program": "dft", "energy_above_hull_meV_per_atom": 37, "magnetic_order": "none"}, "notes_on_the_results": {"notes": ["By Löwdin's projections in the DFT code, Au1's d orbitals hold 9.83 electrons, and dxy + dx²−y² − (dxz + dyz)/2 − dz² is +0.01, with z along the axis of Vzz; Au2's d orbitals hold 9.82 electrons, and dxy + dx²−y² − (dxz + dyz)/2 − dz² is −0.01, with z along the axis of Vzz; Au3's d orbitals hold 9.83 electrons, and dxy + dx²−y² − (dxz + dyz)/2 − dz² is +0.01, with z along the axis of Vzz. These counts move charge from anions to cations, so they compare only between sites with like neighbours, and to about 0.03 electron. A positive imbalance makes Vzz more positive, but uneven p orbitals, which aren't counted, often outweigh it.", "The gradient at Au1, Au2 and Au3 is less sure than the known error says. Those of linear gold(I) were 11 to 38% too small, and those of square-planar gold(III) up to 1.9 mm/s off, most of all where the measured one is near zero.", "At Mg1, Mg2, Mg3, Mg4, Mg5, Mg6 and Rh, a coarser mesh of k-points may change the gradient by up to a quarter, or by 0.04 × 10²¹ V/m² where it is small.", "Where the asymmetry is near 1, Vzz's sign and axis say little."]}, "run_times": {"this_property": ["r²SCAN single point with electric field gradients (20 atoms, 560 k-points): 94 s on 16 vCPUs (Intel Xeon).", "r²SCAN single point with electric field gradients on a coarser k-mesh as a check (20 atoms, 270 k-points): 5.5 min on 4 vCPUs (Intel Xeon).", "r²SCAN single point (20 atoms, 270 k-points): 28 s on 16 vCPUs (AMD EPYC).", "Together these used 55 vCPU-minutes."]}}